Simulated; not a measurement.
{"formula": "NiPd2Zn4", "space_group": "I4/mmm", "property": "plasma frequency and Fermi velocity", "method": {"name": "r²SCAN", "program": "The DFT code and BoltzTraP2 26.3.1", "known_error": "In our tests on 28 metals, its plasma frequencies missed the measured ones by 13% in the median and were mostly too high, most of all in the magnets Fe and FeSn, at 1.7 and 2.6 times the measured."}, "notes": ["BoltzTraP2 interpolated the bands from 525 irreducible k-points. The sums over the Fermi surface are at 300 K, without spin–orbit coupling. The plasma frequency is Drude's, unscreened. All electrons are taken to have one mean free path λ, which isn't calculated. Correlations that make electrons heavier are left out."], "values": {"plasma_frequency_eV": 6.58, "rms_fermi_velocity_1e5_m_per_s": 8.09, "resistivity_times_mean_free_path_1e-16_ohm_m2": 9.57, "lowest_plasma_frequency_eV": 6.21, "highest_plasma_frequency_eV": 7.27, "resistivity_times_mean_free_path_along_best_axis_1e-16_ohm_m2": 8.24, "resistivity_times_mean_free_path_along_worst_axis_1e-16_ohm_m2": 10.4}, "structure": {"cell": {"a": 4.085, "c": 11.966}, "sites": [["Ni", "2a", 0, 0, 0], ["Pd", "4e", 0, 0, 0.2423], ["Zn", "8g", 0, 0.5, 0.1104]], "relaxed_in": "r²SCAN", "starting_structure": "a calculated one from the Alexandria database"}, "ground_state": {"method": "r²SCAN", "program": "dft", "energy_above_hull_meV_per_atom": 76, "magnetic_order": "none"}, "notes_on_the_results": {"notes": ["The plasma frequency is 6.21 eV in the ab plane and 7.27 along c, with a root mean square of 6.58. On their own k-mesh, these sums have 0.36 states per eV and atom at the Fermi level.", "The resistivity times λ is 10.4 × 10⁻¹⁶ Ω m² in the ab plane and 8.24 along c, with a harmonic mean of 9.57."]}, "run_times": {"this_property": ["r²SCAN single point with band energies, 2 runs (7 atoms, 512 k-points): 12 s (bands at 87 k-points) and 16 s (bands at 187 k-points) on 4 vCPUs (AMD EPYC).", "r²SCAN single point with band energies, 3 runs (7 atoms, 512 k-points): from 10 s (bands at 320 k-points) to 13 s (bands at 525 k-points) on 16 vCPUs, summing to 35 s.", "BoltzTraP2, band interpolation and Boltzmann transport, 3 runs (7 atoms, 5 bands): from 9 s (187 irreducible k-points) to 12 s (525 irreducible k-points) on 4 vCPUs, summing to 32 s.", "Together these used 13 vCPU-minutes."]}}